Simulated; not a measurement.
{"formula": "Tb2TiO5", "space_group": "Pnma", "property": "phonon spectrum", "method": {"name": "harmonic phonons by finite displacements in r²SCAN", "program": "Our DFT code for the forces and phonopy 4.13 for the interpolation, with our own scripts for the force constants and sums", "known_error": "In our tests of r²SCAN on insulators without moments, the highest optical frequency at Γ, without any longitudinal shift, was typically 1.3% from the measured one (91 crystals) and the entropy at 298 K 1.2% (62), with nine in ten within about 6 and 4%, but one soft polar mode was 30% too low."}, "notes": ["The force constants are from frozen waves at 12 distinct wavevectors, on a superlattice that is at least 14 Å across.", "The LO–TO splitting is from Born charges and ε∞ found by perturbation theory in our DFT code with r²SCAN.", "The optical frequencies at Γ are without the shift of the longitudinal modes.", "The sums over the modes are given whether or not the crystal survives to each temperature, and leave out anharmonicity and thermal expansion.", "The sums also lack the part of the 4f electrons that are held in the core.", "An instability between the calculated wavevectors could be missed, as could a weak one to a uniform strain.", "The Debye temperature is that of a Debye spectrum with the same mean frequency, and can lie far from the usual one, which rests on the sound waves.", "The dispersion's lines are in the reciprocal axes of the conventional cell, and run from Γ up to the wave that doubles the primitive cell. A point with * is interpolated, which is least sure for the lowest branches, and can make a real mode imaginary. At ζ = 0 the longitudinal modes have their shift for that direction. Only the lowest and the highest modes are listed, and … stands for the rest.", "Wavevectors q are in the reciprocal axes of the conventional cell.", "Our tests of these vibrations against measurement had no crystal with a partly filled 4f shell in the core.", "The remaining notes are on the crystal's structure and ground state.", "Tb is calculated as trivalent, with its 4f electrons held in the core, so their moment and levels are left out. Its PAW file is pslibrary's, regenerated with an added f projector that was set by agreement with VASP.", "Tb's filled 4f level can really lie above the anions' bands, and narrow the gap greatly.", "The gap in r²SCAN is usually too narrow, unless a real 4f level lies inside it."], "caution": "The crystal's structure or ground state is in some doubt; see the notes after the results.", "values": {"has_imaginary_modes": false, "highest_frequency_cm-1": 883, "optical_frequencies_at_gamma_cm-1": [74, 79, 79, 84, 85, 88, 88, 102, 103, 107, 109, 109, 113, 115, 119, 128, 142, 145, 160, 165, 165, 165, 171, 174, 177, 193, 195, 205, 217, 228, 235, 238, 241, 249, 251, 267, 269, 269, 272, 278, 289, 297, 298, 304, 317, 318, 319, 324, 328, 335, 335, 341, 356, 364, 368, 378, 384, 388, 393, 397, 398, 407, 436, 439, 453, 460, 461, 471, 471, 472, 472, 484, 497, 512, 516, 517, 549, 568, 568, 601, 601, 607, 608, 622, 667, 671, 697, 711, 715, 798, 824, 837, 860], "highest_longitudinal_frequency_at_gamma_cm-1": 883, "frequencies_at_zone_boundary_cm-1": {"q = (0, 0, 1/2)": [43, 43, 52, 52, 76, 76, 88, 88, 93, 93, 100, 100, 104, 104, 111, 111, 118, 118, 134, 134, 153, 153, 165, 165, 167, 167, 176, 176, 191, 191, 218, 218, 231, 231, 239, 239, 250, 250, 270, 270, 271, 271, 280, 280, 303, 303, 314, 314, 319, 319, 331, 331, 346, 346, 348, 348, 369, 369, 375, 375, 389, 389, 403, 403, 424, 424, 456, 456, 456, 456, 458, 458, 478, 478, 505, 505, 517, 517, 536, 536, 601, 601, 604, 604, 604, 604, 668, 668, 700, 700, 725, 725, 807, 807, 856, 856], "q = (1/2, 0, 0)": [46, 46, 51, 51, 78, 78, 83, 83, 93, 93, 94, 94, 97, 97, 116, 116, 121, 121, 135, 135, 153, 153, 169, 169, 170, 170, 172, 172, 197, 197, 205, 205, 236, 236, 242, 242, 260, 260, 269, 269, 270, 270, 285, 285, 309, 309, 311, 311, 319, 319, 321, 321, 340, 340, 355, 355, 369, 369, 374, 374, 390, 390, 398, 398, 437, 437, 449, 449, 461, 461, 472, 472, 477, 477, 501, 501, 514, 514, 531, 531, 567, 567, 601, 601, 607, 607, 669, 669, 682, 682, 710, 710, 821, 821, 874, 874], "q = (1/2, 0, 1/2)": [52, 52, 64, 64, 69, 69, 78, 78, 95, 95, 105, 105, 111, 111, 114, 114, 115, 115, 127, 127, 152, 152, 165, 165, 170, 170, 171, 171, 195, 195, 210, 210, 236, 236, 237, 237, 263, 263, 266, 266, 270, 270, 287, 287, 307, 307, 309, 309, 315, 315, 318, 318, 339, 339, 357, 357, 365, 365, 374, 374, 393, 393, 413, 413, 432, 432, 453, 453, 457, 457, 457, 457, 477, 477, 501, 501, 514, 514, 536, 536, 604, 604, 604, 604, 604, 604, 653, 653, 692, 692, 704, 704, 821, 821, 869, 869], "q = (0, 1/2, 0)": [94, 94, 103, 103, 107, 107, 113, 113, 118, 118, 120, 120, 122, 122, 131, 131, 152, 152, 164, 164, 169, 169, 180, 180, 202, 202, 205, 205, 240, 240, 241, 241, 248, 248, 265, 265, 275, 275, 282, 282, 303, 303, 316, 316, 318, 318, 324, 324, 332, 332, 347, 347, 356, 356, 366, 366, 372, 372, 376, 376, 401, 401, 411, 411, 428, 428, 428, 428, 444, 444, 446, 446, 487, 487, 498, 498, 544, 544, 546, 546, 555, 555, 570, 570, 630, 630, 631, 631, 720, 720, 735, 735, 798, 798, 803, 803], "q = (0, 1/2, 1/2)": [94, 94, 107, 107, 109, 109, 110, 110, 120, 120, 120, 120, 123, 123, 133, 133, 153, 153, 161, 161, 171, 171, 176, 176, 202, 202, 202, 202, 240, 240, 246, 246, 248, 248, 266, 266, 273, 273, 284, 284, 306, 306, 309, 309, 317, 317, 326, 326, 329, 329, 331, 331, 364, 364, 370, 370, 373, 373, 384, 384, 390, 390, 416, 416, 424, 424, 434, 434, 448, 448, 454, 454, 496, 496, 504, 504, 508, 508, 512, 512, 584, 584, 588, 588, 624, 624, 631, 631, 720, 720, 735, 735, 798, 798, 803, 803], "q = (1/2, 1/2, 1/2)": [100, 100, 100, 100, 113, 113, 113, 113, 116, 116, 116, 116, 128, 128, 128, 128, 156, 156, 156, 156, 178, 178, 178, 178, 199, 199, 199, 199, 238, 238, 238, 238, 265, 265, 265, 265, 276, 276, 276, 276, 310, 310, 310, 310, 320, 320, 320, 320, 339, 339, 339, 339, 355, 355, 355, 355, 380, 380, 380, 380, 401, 401, 401, 401, 432, 432, 432, 432, 452, 452, 452, 452, 501, 501, 501, 501, 509, 509, 509, 509, 585, 585, 585, 585, 627, 627, 627, 627, 728, 728, 728, 728, 801, 801, 801, 801], "q = (1/2, 1/2, 0)": [101, 101, 101, 101, 110, 110, 110, 110, 115, 115, 115, 115, 130, 130, 130, 130, 151, 151, 151, 151, 183, 183, 183, 183, 198, 198, 198, 198, 238, 238, 238, 238, 264, 264, 264, 264, 274, 274, 274, 274, 310, 310, 310, 310, 330, 330, 330, 330, 335, 335, 335, 335, 355, 355, 355, 355, 377, 377, 377, 377, 402, 402, 402, 402, 427, 427, 427, 427, 447, 447, 447, 447, 493, 493, 493, 493, 545, 545, 545, 545, 562, 562, 562, 562, 630, 630, 630, 630, 728, 728, 728, 728, 801, 801, 801, 801]}, "dispersion_cm-1": {"(ζ, 0, 0)": {"ζ = 0": [0, 0, 0, 74, 79, 79, 84, 85, 88, 88, 102, 103, 107, 109, 109, 113, 116, "…", 719, 798, 837, 860, 883], "ζ = 1/4*": [24, 26, 44, 68, 72, 79, 79, 85, 90, 90, 95, 101, 102, 112, 113, 113, "…", 715, 807, 832, 865, 881], "ζ = 1/2": [46, 46, 51, 51, 78, 78, 83, 83, 93, 93, 94, 94, 97, 97, 116, 116, 121, 121, 135, 135, 153, 153, 169, 169, 170, 170, 172, 172, 197, 197, "…", 669, 669, 682, 682, 710, 710, 821, 821, 874, 874]}, "(0, ζ, 0)": {"ζ = 0": [0, 0, 0, 74, 79, 79, 84, 85, 88, 88, 102, 103, 107, 109, 109, 113, 115, "…", 715, 798, 824, 837, 860], "ζ = 1/4": [72, 74, 89, 93, 94, 99, 100, 101, 101, 108, 115, 118, 118, 119, 120, "…", 739, 804, 810, 813, 825], "ζ = 1/2": [94, 94, 103, 103, 107, 107, 113, 113, 118, 118, 120, 120, 122, 122, 131, 131, 152, 152, 164, 164, 169, 169, 180, 180, 202, 202, 205, 205, 240, 240, "…", 631, 631, 720, 720, 735, 735, 798, 798, 803, 803]}, "(0, 0, ζ)": {"ζ = 0": [0, 0, 0, 74, 79, 79, 84, 85, 88, 89, 102, 103, 107, 109, 109, 113, 115, "…", 728, 798, 824, 837, 867], "ζ = 1/4*": [22, 28, 43, 63, 72, 80, 81, 87, 95, 96, 100, 101, 108, 109, 112, "…", 727, 800, 816, 845, 864], "ζ = 1/2": [43, 43, 52, 52, 76, 76, 88, 88, 93, 93, 100, 100, 104, 104, 111, 111, 118, 118, 134, 134, 153, 153, 165, 165, 167, 167, 176, 176, 191, 191, "…", 668, 668, 700, 700, 725, 725, 807, 807, 856, 856]}}, "density_of_states": {"bin_width_cm-1": 50, "percent_of_modes": [0, 6, 13, 9, 7, 8, 11, 10, 7, 5, 6, 4, 3, 2, 4, 0, 4, 0]}, "mean_frequency_cm-1": 349, "mean_frequency_by_element_cm-1": {"Tb": 138, "Ti": 371, "O": 429}, "debye_temperature_of_the_mean_frequency_K": 669, "widest_gap_cm-1": 55, "branch_groups": [{"branches": 92, "range_cm-1": [0, 743], "kinetic_energy_percent": {"O": 62, "Tb": 26, "Ti": 12}}, {"branches": 4, "range_cm-1": [798, 883], "kinetic_energy_percent": {"O": 85, "Ti": 15}}], "zero_point_energy_meV_per_atom": 64.9, "vibrational_free_energy_meV_per_atom": {"50 K": 65, "100 K": 63, "200 K": 54, "298 K": 37, "600 K": -51, "1000 K": -224}, "vibrational_entropy_J_per_K_mol_atoms": {"50 K": 1.3, "100 K": 4.9, "200 K": 13.0, "298 K": 20.0, "600 K": 35.1, "1000 K": 47.2}, "isochoric_heat_capacity_J_per_K_mol_atoms": {"50 K": 3.0, "100 K": 8.0, "200 K": 15.5, "298 K": 19.3, "600 K": 23.2, "1000 K": 24.3}, "isochoric_specific_heat_at_298_K_J_per_g_K": 0.346, "mean_on_site_force_constant_N_per_m": {"Tb": 222, "Ti": 493, "O": 202}, "rms_displacement_along_one_axis_at_298_K_Å": {"Tb": 0.063, "Ti": 0.059, "O": 0.078}, "rms_displacement_along_one_axis_at_0_K_Å": {"Tb": 0.03, "Ti": 0.036, "O": 0.055}, "rms_displacement_by_axis_at_298_K_Å": {"Tb": {"a": 0.066, "b": 0.06, "c": 0.064}, "Ti": {"a": 0.058, "b": 0.061, "c": 0.059}, "O": {"a": 0.079, "b": 0.073, "c": 0.081}}}, "structure": {"cell": {"a": 10.381, "b": 3.704, "c": 11.275}, "sites": [["Tb", "4c", 0.1145, 0.25, 0.2233], ["Tb", "4c", 0.1367, 0.25, 0.5558], ["Ti", "4c", 0.1745, 0.25, 0.8802], ["O", "4c", 0.008, 0.25, 0.8455], ["O", "4c", 0.2238, 0.25, 0.0419], ["O", "4c", 0.257, 0.25, 0.7298], ["O", "4c", 0.2643, 0.25, 0.3829], ["O", "4c", 0.4933, 0.25, 0.1049]], "relaxed_in": "r²SCAN", "starting_structure": "a calculated one from the Materials Project"}, "ground_state": {"method": "r²SCAN", "program": "our DFT code", "energy_above_hull_meV_per_atom": 0, "magnetic_order_without_4f_moments": "none"}, "notes_on_the_results": {"notes": ["The zone's boundary is listed only where a wave doubles the cell. The softest mode there has 73% of its kinetic energy on Tb, 17% on O and 10% on Ti, and moves the atoms mostly along a.", "The remaining notes are on the crystal's structure and ground state.", "Learned potentials relaxed some other structures of this formula and put them higher, and DFT didn't calculate them, so one may still be lower."]}, "run_times": {"this_property": ["Our DFT code, r²SCAN single point (32 atoms, 32 k-points): 30 s on 4 vCPUs (AMD EPYC).", "Our DFT code, r²SCAN single point, 177 runs: from 16 s (32 atoms, 32 k-points) to 3.6 min (128 atoms, 8 k-points) on 16 vCPUs, summing to 2.6 h.", "Our DFT code, r²SCAN DFPT permittivity and Born charges with their ground state (32 atoms, 24 k-points): 3.6 min on 16 vCPUs (AMD EPYC).", "phonopy, phonon spectrum and thermal properties from given force constants (32 atoms): 7 s on 4 vCPUs (AMD EPYC).", "phonopy, phonon density of states from given force constants (32 atoms): 4 s on 4 vCPUs (AMD EPYC).", "phonopy, phonon dispersion from given force constants (32 atoms): 3 s on 4 vCPUs (AMD EPYC).", "Together these used 42 vCPU-hours."]}}